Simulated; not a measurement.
{"formula": "La5PdAg4", "space_group": "P4/mmm", "property": "electric field gradients and quadrupole couplings", "method": {"name": "r²SCAN", "program": "our DFT code", "known_error": "In our tests on 74 crystals, 83 quadrupole couplings of various elements lay typically 10% from the measured ones, and within 25% four times in five, though small ones can be far off."}, "notes": ["The gradients are for atoms at rest. Vzz is the tensor's principal value of largest size. A coupling is the size of eQVzz/h, for the isotope's tabulated quadrupole moment Q (Stone, IAEA, INDC(NDS)-0833, 2021). A site's number counts its element's sites in the structure's order.", "The gradient at Pd is what is left of large parts that cancel. In our repeats of gradients over 0.3 × 10²¹ V/m² that passed our other checks, our DFT code's and VASP's sizes differed by over a quarter at 3 of 36 sites of Pd and 12 of 55 of Pt."], "caution": "Some of these results are doubtful; see the notes after them.", "values": {"sites": {"La1": {"Vzz_1e21_V_per_m2": -1.59, "asymmetry": 0.0, "Vzz_axis": "along c", "isotope": "139La", "quadrupole_coupling_size_MHz": 7.94, "highest_NQR_line_MHz": 1.7}, "La2": {"Vzz_1e21_V_per_m2": -2.17, "asymmetry": 0.0, "Vzz_axis": "along c", "isotope": "139La", "quadrupole_coupling_size_MHz": 10.8, "highest_NQR_line_MHz": 2.32}, "La3": {"Vzz_1e21_V_per_m2": 2.6, "asymmetry": 0.0, "Vzz_axis": "along c (towards a neighbouring La)", "isotope": "139La", "quadrupole_coupling_size_MHz": 13.0, "highest_NQR_line_MHz": 2.78}, "Pd": {"Vzz_1e21_V_per_m2": -0.67, "asymmetry": 0.0, "isotope": "105Pd", "quadrupole_coupling_size_MHz": 10.7, "highest_NQR_line_MHz": 3.22}, "Ag1": {"Vzz_1e21_V_per_m2": -0.21, "asymmetry": 0.0}, "Ag2": {"Vzz_1e21_V_per_m2": 0.19, "asymmetry": 0.0}}}, "structure": {"cell": {"a": 3.776, "c": 19.033}, "sites": [["La", "1a", 0, 0, 0], ["La", "2g", 0, 0, 0.2033], ["La", "2g", 0, 0, 0.4085], ["Pd", "1d", 0.5, 0.5, 0.5], ["Ag", "2h", 0.5, 0.5, 0.1019], ["Ag", "2h", 0.5, 0.5, 0.3035]], "relaxed_in": "r²SCAN", "starting_structure": "a calculated one from the Alexandria database"}, "ground_state": {"method": "r²SCAN", "program": "our DFT code", "energy_above_hull_meV_per_atom": 25, "magnetic_order": "none"}, "notes_on_the_results": {"notes": ["At La1, a coarser mesh of k-points changes the gradient by 6%.", "At Pd, Ag1 and Ag2, a coarser mesh of k-points may change the gradient by up to a quarter, or by 0.04 × 10²¹ V/m² where it is small."]}, "run_times": {"this_property": ["Our DFT code, r²SCAN single point with electric field gradients, 2 runs (10 atoms): 13 s (676 k-points) and 23 s (1,350 k-points) on 16 vCPUs (AMD EPYC)."]}}